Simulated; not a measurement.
{"material": "amorphous Hf₆₂Si₃₈ oxynitride with 41% N", "nominal_atomic_percent": {"Hf": 23.31, "N": 25.59, "O": 36.82, "Si": 14.29}, "how_its_cells_were_made": "The learned potential PET-MAD-S 1.6 cooled 6 melts of about 100 atoms (starting temperature 4100 to 4500 K) at 89 to 99 K/ps, with its pressure corrected to DFT's, to 45% of their starting temperature, and then to 300 K in a few ps. VASP, in r²SCAN+rVV10 without spin, then relaxed each glass's atoms and volume at 0 K. Springs kept the hot anions from pairing. So fast a quench leaves more disorder than a real glass has, and the composition may really crystallise or unmix.", "cell": "Number 6 of 6. One cell's values scatter about the glass's.", "atoms_in_the_cell": {"Hf": 23, "N": 26, "O": 37, "Si": 15}, "structure": {"method": "A learned potential's quench, last relaxed in r²SCAN+rVV10 by our DFT code.", "cubic_cell_side_angstrom": 10.695, "positions_angstrom": {"Hf": [[1.42, 6.59, 8.07], [9.95, 5.94, 3.69], [2.21, 5.97, 0.63], [7.81, 3.65, 6.12], [5.24, 2.96, 3.92], [4.06, 1.78, 0.01], [7.64, 4.61, 9.89], [2.43, 1.19, 5.4], [0.14, 3.76, 6.64], [3.84, 10.52, 3.02], [8.92, 7.68, 0.86], [7.03, 8.78, 3.56], [1.19, 0.9, 1.71], [6.8, 2.08, 0.82], [4.06, 8.15, 5.5], [4.47, 4.49, 9.14], [8.62, 9.6, 8.39], [5.52, 0.54, 6.1], [0.85, 9.19, 10.22], [1.4, 8.2, 3.1], [4.99, 7.46, 1.3], [0.76, 9.09, 5.9], [9.33, 6.73, 6.43]], "N": [[8.74, 2.71, 10.66], [0.75, 2.73, 0.74], [4.93, 8.44, 10.21], [9.57, 0.75, 8.63], [1.45, 0.19, 7.08], [0.25, 7.3, 4.79], [8.42, 3.55, 8.13], [5.78, 3.13, 9.97], [2.62, 9.47, 4.41], [4.48, 1.14, 4.38], [0.36, 2.72, 8.61], [3.65, 4.14, 4.64], [9.83, 1.17, 2.17], [8.26, 7.06, 4.22], [8.1, 10.58, 4.25], [6.98, 4.53, 4.11], [4.26, 5.52, 0.35], [4.72, 2.87, 1.81], [9.56, 8.96, 10.12], [1.66, 0.34, 9.54], [9.56, 4.77, 5.36], [7.2, 5.77, 6.42], [6.87, 4.52, 1.27], [5.79, 0.42, 0.6], [5.11, 7.75, 7.4], [2.99, 3.14, 9.64]], "O": [[5.67, 9.53, 5.07], [1.01, 9.54, 1.46], [1.24, 7.3, 10.04], [10.43, 5.6, 7.65], [4.32, 0.26, 9.16], [3.5, 2.37, 6.65], [2.04, 5.19, 2.51], [8.66, 9.3, 2.24], [2.0, 4.72, 6.88], [0.05, 9.86, 3.85], [2.82, 8.89, 8.75], [10.68, 8.09, 7.56], [1.11, 2.6, 5.44], [7.22, 2.39, 2.81], [2.86, 7.65, 1.63], [3.15, 0.45, 1.21], [2.33, 7.76, 6.59], [9.32, 3.98, 2.36], [6.32, 5.86, 8.95], [3.35, 6.41, 8.91], [4.73, 5.48, 2.72], [6.97, 7.54, 1.64], [4.6, 4.65, 7.15], [2.07, 1.17, 3.38], [3.84, 10.37, 6.83], [5.13, 9.02, 2.6], [6.25, 2.45, 5.72], [7.92, 7.74, 7.69], [5.7, 7.12, 4.54], [7.37, 0.21, 6.85], [6.88, 9.92, 9.17], [8.8, 6.04, 10.47], [9.09, 1.99, 5.86], [9.59, 9.94, 6.37], [10.57, 7.03, 1.98], [3.03, 6.88, 4.18], [1.13, 4.95, 9.91]], "Si": [[5.54, 10.05, 10.02], [7.66, 3.98, 2.68], [2.87, 10.48, 8.25], [1.34, 3.34, 9.92], [9.83, 2.66, 1.33], [9.37, 10.51, 3.12], [3.4, 3.98, 6.32], [4.15, 7.85, 8.79], [9.28, 2.39, 9.01], [6.93, 6.1, 4.76], [3.29, 5.4, 3.57], [8.59, 0.43, 5.77], [5.13, 4.48, 1.38], [6.52, 6.81, 7.6], [0.55, 0.96, 8.38]]}}, "density": {"method": "The volume that VASP's r²SCAN+rVV10 gave after the learned potential's quench.", "known_error": "It was 4% from the measured density (root mean square) in 45 oxide glasses and dense films.", "g_per_cm3": 7.44}, "thermal_conductivity": {"method": "Calculated by the harmonic theory of Allen and Feldman, in r²SCAN+rVV10 without spin, by our plane-wave PAW DFT code. That relaxed the cell's atoms again at its volume, to 0.003 eV/Å, and found its force constants by perturbation theory, at 500 eV and Γ. They were interpolated to 4×4×4 wavevectors, with the long-ranged forces of the Born charges. A mode's diffusivity sums its couplings to the others by the heat flux, and we gave that sum's delta function a Gaussian's standard deviation of 1.3 meV, which is four spacings of the lower half of the modes. The modes have Bose–Einstein statistics, and the structure is frozen at every temperature. Anharmonicity, the long free paths of sound waves, any electrons' heat and a film's interfaces are left out.", "known_error": "It usually reads low, and it failed its check on films. For about 55 bulk oxide glasses at room temperature, it gave a median 0.8 of the measured value, and 0.65 to 1.1 for eight in ten. About a quarter of those were measured as diffusivities, which we multiplied by our own heat capacities. For 19 oxide and nitride films the median was 0.8 too, but that range was 0.5 to 1.6, and it predicted the changes between one laboratory's films no better than assuming none. In–Zn and In–Ga–Zn oxides read 0.45 to 0.75, and no oxide of Hf or Zr could be checked. Other temperatures are nearly unchecked, and the cold values can be much lower still, as Si₃N₄'s was at 100 K.", "cautions": ["Some of these results are doubtful; see the notes after them."], "at_300_k_w_per_m_k": 0.694, "along_x_y_and_z_at_300_k_w_per_m_k": [0.735, 0.651, 0.697], "by_temperature_w_per_m_k": {"100 K": 0.318, "150 K": 0.448, "200 K": 0.552, "250 K": 0.633, "300 K": 0.694, "400 K": 0.777, "500 K": 0.826, "600 K": 0.857}, "notes_on_the_results": {"cautions": ["In this cell, some interpolated modes away from Γ are imaginary, and are left out."]}}, "dielectric_response": {"method": "Perturbation theory in r²SCAN+rVV10 by our DFT code, on a shifted 2×2×2 mesh, with the ions' part from the harmonic modes at Γ. One soft mode can dominate that part in a cell.", "known_error": "These weren't themselves checked against measurements. In 356 oxide cells both constants were a median 2% above those of a method in VASP, whose static constant erred by about 25% against measured oxides. That one was 1.6 to 1.8 times too high for five of nine films with much La or Zr, and only 0.4 to 0.6 of the four highest measured constants, those of Nb₂O₅, SrTa₂O₆, LaLuO₃ and a bismuth borate.", "electronic_dielectric_constant": 4.67, "static_dielectric_constant": 16.6, "mean_born_charges_e": {"Hf": 4.8, "N": -2.79, "O": -2.41, "Si": 3.42}}, "run_times": ["r²SCAN+rVV10 relaxation, perturbation theory with a field and Allen–Feldman sums in our DFT code (101 atoms): 798 s on 16 vCPUs (AMD EPYC)."]}